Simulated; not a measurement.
{"formula": "BiSb3Te6", "space_group": "P2_1/m", "property": "point defect", "of": {"defect": "Sb vacancy", "site": ["Sb", "2e", 0.5819, 0.25, 0.6393]}, "method": {"name": "HSE06 supercell at one k-point, with the atoms held where r²SCAN+rVV10 left them after a search in PBEsol, and corrected for its size", "program": "VASP 6.6.1, with our DFT code for the band gap and the permittivities, and pydefect 0.10.1 for the correction"}, "notes": ["Charges from +1 to −3 were calculated, in a supercell of 60 atoms whose images lie 12.6 Å apart. There, at one mean-value k-point, away from Γ, VASP relaxed 35 defect structures with PBEsol, and then, with r²SCAN+rVV10, the best at each charge that the defect held. A relaxation stops, often at its first step in the second functional, once it is predicted to gain under 4 meV more in the first or 8 meV in the second, and that gain is counted. One that runs out of steps may have up to 50 meV left. The size correction (after Kumagai and Oba) uses a static permittivity taken as 32 to 85 by axis. In our DFT code's perturbation theory with r²SCAN a polar vibration is too near zero in frequency to fix the permittivity, and that vibration is taken as real and very soft. Of three sites it is on the one that is lowest at a charge of −3, by 0.26 and 0.94 eV in PBEsol. Its other charges were started only there, and on another site its levels may differ.", "At a charge of −1 or above, the vacancy's holes can bond the anions around it in many ways. So further starting structures brought those anions together, or moved one towards the empty site. The most promising new structures, if any, were also relaxed in r²SCAN+rVV10, and count where it finds them clearly lower. A still lower one isn't ruled out.", "The remaining notes are on the crystal's structure and ground state.", "Without spin–orbit coupling, the gap in r²SCAN+rVV10 of a compound of Pb, Bi or Po can be far wider than the real one, as it is in PbTe and Bi₂Te₃.", "With spin–orbit coupling a gap in r²SCAN+rVV10 is usually too narrow, so it needn't be nearer the real one than the gap without."], "caution": "Some of these results are doubtful; see the notes after them.", "values": {"host_band_gap_eV": 0.61, "stable_charges": [1, -3], "further_charges_may_be_stable": true, "transition_levels": [{"charges": "+1/-3", "above_valence_band_eV": 0.12, "below_conduction_band_eV": 0.49}]}, "structure": {"cell": {"a": 12.607, "b": 4.279, "c": 13.454, "beta": 106.85}, "sites": [["Bi", "2e", 0.1698, 0.25, 0.4765], ["Sb", "2e", 0.3565, 0.25, 0.9419], ["Sb", "2e", 0.5819, 0.25, 0.6393], ["Sb", "2e", 0.9349, 0.25, 0.1613], ["Te", "2e", 0.1313, 0.25, 0.9904], ["Te", "2e", 0.2493, 0.25, 0.2864], ["Te", "2e", 0.5726, 0.25, 0.8914], ["Te", "2e", 0.6163, 0.25, 0.4386], ["Te", "2e", 0.7408, 0.25, 0.226], ["Te", "2e", 0.9927, 0.25, 0.6297]], "relaxed_in": "r²SCAN+rVV10", "starting_structure": "a calculated one from the Alexandria database"}, "ground_state": {"method": "r²SCAN+rVV10", "program": "our DFT code", "energy_above_hull_meV_per_atom": 38, "magnetic_order": "none"}, "notes_on_the_results": {"notes": ["VASP then ran HSE06 on four of the defect's structures and on the perfect cell, with the atoms held. Those are the states that were stable in r²SCAN or might become so, and the hybrid hasn't tested any other charge. The valence-band top is the perfect cell's highest level, moved by r²SCAN's step from its k-point to the true top, and the gap of 0.6 eV is HSE06's by our DFT code. Spin–orbit coupling is left out, and may narrow that gap by up to about 1 eV.", "As the Fermi level rises through the gap, the defect's charge goes from +1 to −3. (+1/−3) lies 0.12 eV above the valence-band top and 0.49 eV below the conduction-band bottom. It takes more than one electron at once (negative U), and there the charge 0 lies 0.16 eV higher by a hydrogen-like estimate, −1 lies 0.04 eV higher and −2 lies 0.11 eV higher by a hydrogen-like estimate.", "Counting from the valence-band top, the study from r²SCAN+rVV10's energies, in the same gap, has (+1/−3) at 0.05 eV.", "At a charge of −3, its 6 nearest Te (at first 2.86 to 3.43 Å away) move by under 0.05 Å on average. At a charge of +1, one Te atom nearby moves 2.6 Å, into the empty site, and then has 4 Te at 2.95 to 3.11 Å.", "At a charge of +1 it has in effect become Te on Sb's site beside a vacancy of Te. No barrier to that change was calculated, so a plain vacancy may persist, with other levels. Only the nearest neighbours are listed, so longer bonds may be left out.", "The remaining notes are on the crystal's structure and ground state.", "The crystal lies 38 meV per atom above another structure of this formula, one from the Materials Project in space group Cm."], "on_the_method": {"known_error": "This sort of defect wasn't checked systematically, but donors' levels deeper than 0.1 eV were 0.3 eV from measured ones on average, and anion vacancies' 0.5 eV."}}, "run_times": {"this_property": ["Our DFT code, r²SCAN single point (20 atoms, 18 k-points): 16 s on 4 vCPUs (AMD EPYC).", "Our DFT code, r²SCAN single point (20 atoms, 56 k-points): 16 s on 16 vCPUs (AMD EPYC).", "Our DFT code, r²SCAN single point with band energies, 5 runs (20 atoms, 36 k-points): from 13 s (bands at 11 k-points) to 41 s (bands at 80 k-points) on 16 vCPUs (AMD EPYC), summing to 1.9 min.", "Our DFT code, HSE06 single point with band energies (20 atoms, 18 k-points, bands at 6 k-points): 5.4 min on 32 vCPUs (AMD EPYC).", "Our DFT code, r²SCAN single point with band energies (20 atoms, 36 k-points, bands at 4 k-points): 11 s on 16 vCPUs (AMD EPYC).", "Our DFT code, r²SCAN DFPT Γ-point phonons, permittivity and Born charges with their ground state (20 atoms, 56 k-points, 336-point k-mesh for the density and further k-points of its own for the field's response): 11 min on 32 vCPUs (AMD EPYC).", "Our DFT code, r²SCAN DFPT Γ-point phonons with their ground state (20 atoms, 224 k-points): 18 min on 16 vCPUs (AMD EPYC).", "pydefect, finite-size charge corrections, 44 runs: 2 to 4 s each on 4 vCPUs, summing to 1.9 min.", "Its runs, timed or not, include those on the perfect crystal, and the semilocal search for the defect's structures."]}}